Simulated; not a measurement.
{"material": "amorphous SiO₂/largely crystalline HfO₂ with an oxide layer of 50% Dy and 50% Nb", "family": "dipole layers between amorphous silica and largely crystalline hafnia", "design": {"dopant": "Dy", "codopant": "Nb", "share": 50}, "added_cations_1e14_per_cm2": {"Dy": 3.63, "Nb": 3.63}, "method": "Learned potentials made this structure. NEP89 quenched the two films, and PET-MAD relaxed them, and then, with every mass set to 25 u, melted the middle of the stack at 5000 K, held it at 3200 K for 4.5 ps, cooled it to 1400 K in 9 ps and then to 100 K, and relaxed it. r²SCAN in our DFT code at 500 eV (PAW, Γ point, dipole correction) then relaxed it for up to 12 steps, towards 0.12 eV/Å. Atoms tagged 0 stayed where the potentials put them, and those tagged 2 moved as one body. The undoped stacks' and crystalline oxides' values were calculated beforehand in our DFT code, with the same PAW files. A threshold shift is the vacuum step of a blank, which is the same stack with a layer of HfO₂, less this stack's. The learned potential is poor for open 4f shells, so it melted Y in place of Dy, and only the DFT relaxation tells the two apart. There Dy is trivalent, with its 4f electrons held in the core, so their levels are left out of the gap.", "check_against_measurements": "This method missed its check: for six elements, differences between mean shifts were 0.32 V off, where 0.25 was allowed and predicting no change gives 0.44. That supports a large change's direction, and not its size. The other quantities are unchecked. Measured with Dy alone, in other stacks: about −0.25 V from a 1 nm cap, of which an unknown share reached the interface (Van Elshocht et al., Journal of Vacuum Science and Technology B 27, 209, 2009). No measured shift was compared for Nb.", "limits": "There is no silicon channel, gate metal or fixed charge, and the layer was put at the interface by hand. The potentials have no explicit long-range electrostatics. PET-MAD's energies favour large dipoles more than r²SCAN's do, so it probably exaggerates differences between layers. The slab's free faces can set its gap. The melt's height is fixed by an assumed volume for each oxide, which the added thickness mostly repeats.", "note": "This is one small glass. Its step scatters from glass to glass by 0.6 to 1.2 V, depending on the layer, so only the mean of many is a prediction. A state's shares are as our DFT code divides it among the atoms, and another division would give other shares.", "caution": "Some of these results are doubtful; see the notes after them.", "zero_of_the_shifts": "The blank only adds HfO₂ to HfO₂, which should shift nothing, yet its vacuum step lies 0.26 ± 0.05 V from that of the stack with no layer, for an unknown cause. So the zero of these shifts is unsure by about that much, and those from the blank were mostly more negative than the measured ones.", "threshold_shift_of_all_cells_V": {"mean": -0.308, "standard_error": 0.074, "cells": 126, "mean_from_the_stack_with_no_layer": -0.041}, "r2SCAN": {"vacuum_step_hafnia_less_silica_eV": -1.207, "slab_gap_eV": 3.102, "highest_filled_state_shares": {"O": 0.95, "Si": 0.0, "Hf": 0.05, "Dy": 0.0, "Nb": 0.0}, "lowest_empty_state_shares": {"O": 0.3, "Si": 0.02, "Hf": 0.03, "Dy": 0.0, "Nb": 0.64}, "threshold_shift_V": -0.437, "largest_force_left_eV_per_angstrom": 0.245, "dopants": {"Dy": {"effective_coordination_number": 5.93, "oxygen_bond_angstrom": 2.305, "share_of_its_oxygens_on_Si": 0.33, "share_of_its_oxygens_on_Hf": 0.62}, "Nb": {"effective_coordination_number": 4.58, "oxygen_bond_angstrom": 1.914, "share_of_its_oxygens_on_Si": 0.17, "share_of_its_oxygens_on_Hf": 0.67}}, "Si_O_Si_bridges": 45, "oxygens_on_one_Si": 7, "O_O_bonds": 0}, "structure_from_the_learned_potentials": {"cell_angstrom": [10.5, 10.5, 30.0], "elements": "O O O O O O Si Si Si O O O Si O Si Si Si Si O O O O O Si O O O Si O O Si O O O Si O O O Si O O Si O O O O O Si Si O Si O O O O O Si O O Si O Si O Si Si Si O O Si O O O O Hf Hf O Hf Hf O O Hf O O O Hf O O O O O O O Hf O Hf O O O O O Hf Hf O O O Hf Hf Hf O Hf O Hf O O O Hf O Hf O O O O O Hf O O O O O Hf O O Hf O Hf O O O Hf O O Hf Hf O O O O Dy O O O Dy O Dy O O O Nb Nb Dy O O O Nb O Nb O O", "tags": "110011000000110100011000011101011011011011000001000010111000010101010111122221121222212121222121212221222112111121121212212111122212111111112212111111111111111111111111", "positions_angstrom": [[1.926, 4.491, 13.379], [3.861, 7.957, 10.64], [2.245, 6.961, 6.206], [9.739, 0.756, 5.419], [9.466, 10.012, 11.71], [7.089, 9.962, 10.34], [4.377, 3.445, 6.987], [8.325, 4.834, 6.767], [2.793, 5.748, 7.134], [3.972, 4.904, 6.355], [1.731, 2.239, 9.057], [9.006, 8.667, 5.747], [3.978, 0.213, 12.008], [4.751, 9.463, 12.824], [6.05, 4.673, 8.995], [8.04, 0.144, 11.47], [5.438, 9.182, 6.823], [8.047, 7.608, 6.544], [8.058, 1.578, 7.19], [3.155, 5.67, 11.235], [6.298, 2.619, 12.254], [2.16, 9.079, 7.956], [0.265, 2.458, 6.996], [9.608, 6.411, 8.778], [4.755, 3.789, 8.547], [6.979, 3.787, 9.952], [4.3, 6.962, 14.054], [0.652, 10.117, 11.54], [3.973, 8.956, 6.148], [8.463, 4.088, 11.989], [6.451, 1.424, 7.067], [8.255, 1.674, 10.978], [2.698, 3.053, 11.298], [10.213, 9.863, 7.626], [9.735, 4.877, 11.411], [0.298, 3.837, 10.763], [1.187, 9.284, 5.548], [5.485, 5.952, 9.797], [5.15, 2.679, 13.362], [9.506, 5.06, 7.88], [9.393, 6.019, 10.321], [3.056, 4.333, 12.203], [5.422, 9.258, 8.466], [1.712, 4.614, 7.606], [3.032, 2.526, 6.873], [6.487, 8.022, 6.417], [5.645, 2.652, 6.355], [3.966, 6.544, 9.956], [9.346, 2.083, 6.329], [3.34, 6.514, 8.446], [2.411, 8.58, 6.42], [6.914, 4.845, 7.614], [4.127, 1.44, 13.051], [8.411, 7.38, 8.153], [0.771, 9.407, 10.09], [7.226, 0.004, 12.911], [1.314, 2.554, 10.606], [0.404, 7.352, 8.549], [8.251, 6.157, 5.83], [1.647, 2.975, 7.628], [6.047, 0.08, 6.264], [6.168, 9.552, 13.688], [5.942, 1.275, 8.6], [7.47, 3.041, 11.276], [10.173, 9.781, 6.005], [5.77, 10.44, 9.512], [8.738, 3.546, 5.846], [4.658, 0.42, 10.583], [0.667, 8.96, 8.57], [7.39, 7.572, 16.72], [4.404, 4.086, 13.041], [2.499, 10.132, 11.902], [4.73, 8.118, 16.553], [2.074, 4.562, 23.049], [9.072, 4.556, 23.055], [0.323, 0.421, 22.757], [0.328, 7.146, 24.15], [8.502, 0.582, 19.622], [5.311, 9.786, 20.743], [7.326, 5.671, 22.77], [7.248, 3.561, 20.204], [7.326, 0.422, 22.764], [5.577, 6.002, 24.581], [0.307, 3.142, 22.566], [3.824, 1.893, 24.15], [8.655, 5.287, 17.75], [2.073, 0.753, 24.567], [10.147, 6.912, 20.195], [5.571, 3.19, 24.534], [5.794, 10.228, 15.122], [2.083, 8.446, 24.513], [3.842, 8.395, 22.562], [0.319, 1.894, 24.149], [1.615, 6.981, 14.459], [3.833, 7.148, 24.149], [9.994, 8.57, 18.029], [9.078, 8.443, 24.527], [8.658, 4.862, 20.907], [2.079, 6.006, 24.573], [2.066, 3.192, 24.516], [5.578, 9.807, 23.045], [0.269, 8.587, 14.648], [9.074, 0.748, 24.575], [3.827, 0.422, 22.755], [5.583, 8.444, 24.525], [8.336, 6.888, 21.035], [5.619, 3.496, 16.674], [5.577, 4.557, 23.058], [4.608, 6.941, 19.735], [5.015, 0.943, 19.382], [2.291, 4.988, 20.81], [3.646, 8.588, 20.395], [5.569, 0.747, 24.573], [8.772, 2.578, 19.176], [7.417, 10.241, 18.239], [7.322, 1.894, 24.157], [5.33, 1.264, 17.417], [9.074, 9.807, 23.048], [2.028, 1.083, 17.381], [9.081, 6.0, 24.579], [3.832, 3.143, 22.569], [0.533, 6.27, 17.394], [3.83, 5.67, 22.765], [0.264, 10.388, 17.138], [7.37, 7.08, 19.501], [0.782, 8.937, 12.787], [10.204, 5.693, 12.737], [9.065, 3.191, 24.533], [7.32, 3.14, 22.572], [2.076, 9.811, 23.042], [8.977, 9.474, 20.873], [0.324, 5.668, 22.764], [4.127, 5.017, 19.959], [2.042, 9.72, 20.927], [0.372, 8.855, 20.126], [10.389, 4.146, 15.564], [9.646, 1.467, 16.818], [7.558, 2.904, 16.636], [9.416, 3.443, 17.298], [5.735, 4.599, 21.052], [0.322, 8.393, 22.564], [7.33, 7.147, 24.156], [1.192, 5.756, 19.178], [7.332, 8.392, 22.567], [0.712, 1.274, 11.363], [2.964, 4.923, 18.33], [1.981, 7.64, 19.467], [7.506, 0.76, 16.18], [9.676, 6.901, 15.232], [6.712, 1.575, 20.275], [5.723, 2.552, 14.837], [3.812, 10.215, 16.443], [3.553, 3.187, 16.52], [2.961, 7.886, 12.562], [10.483, 0.199, 19.174], [1.643, 9.494, 15.818], [3.562, 2.379, 19.456], [9.219, 6.962, 17.123], [5.63, 7.065, 15.272], [6.112, 8.285, 18.351], [5.816, 3.916, 18.697], [5.817, 5.32, 15.886], [4.09, 9.711, 18.614], [2.476, 2.872, 17.966], [6.743, 8.071, 13.994], [0.589, 5.398, 14.368], [0.746, 3.639, 18.361], [9.459, 9.765, 15.587]]}, "structure_after_r2SCAN": {"cell_angstrom": [10.5, 10.5, 30.0], "elements": "O O O O O O Si Si Si O O O Si O Si Si Si Si O O O O O Si O O O Si O O Si O O O Si O O O Si O O Si O O O O O Si Si O Si O O O O O Si O O Si O Si O Si Si Si O O Si O O O O Hf Hf O Hf Hf O O Hf O O O Hf O O O O O O O Hf O Hf O O O O O Hf Hf O O O Hf Hf Hf O Hf O Hf O O O Hf O Hf O O O O O Hf O O O O O Hf O O Hf O Hf O O O Hf O O Hf Hf O O O O Dy O O O Dy O Dy O O O Nb Nb Dy O O O Nb O Nb O O", "tags": "110011000000110100011000011101011011011011000001000010111000010101010111122221121222212121222121212221222112111121121212212111122212111111112212111111111111111111111111", "positions_angstrom": [[1.985, 4.627, 13.342], [3.92, 8.002, 10.596], [2.245, 6.961, 6.206], [9.739, 0.756, 5.419], [9.514, 10.047, 11.649], [7.155, 9.972, 10.262], [4.377, 3.445, 6.987], [8.325, 4.834, 6.767], [2.793, 5.748, 7.134], [3.972, 4.904, 6.355], [1.731, 2.239, 9.057], [9.006, 8.667, 5.747], [4.023, 0.299, 12.027], [4.787, 9.556, 12.854], [6.05, 4.673, 8.995], [8.112, 0.195, 11.356], [5.438, 9.182, 6.823], [8.047, 7.608, 6.544], [8.058, 1.578, 7.19], [3.182, 5.713, 11.192], [6.285, 2.617, 12.055], [2.16, 9.079, 7.956], [0.265, 2.458, 6.996], [9.608, 6.411, 8.778], [4.755, 3.789, 8.547], [7.066, 3.845, 9.9], [4.43, 6.96, 13.87], [0.701, 10.169, 11.511], [3.973, 8.956, 6.148], [8.514, 4.068, 11.994], [6.451, 1.424, 7.067], [8.334, 1.715, 10.843], [2.732, 3.096, 11.3], [10.213, 9.863, 7.626], [9.759, 4.907, 11.413], [0.344, 3.891, 10.762], [1.187, 9.284, 5.548], [5.502, 5.961, 9.786], [5.259, 2.755, 13.27], [9.506, 5.06, 7.88], [9.38, 6.027, 10.317], [3.099, 4.399, 12.182], [5.422, 9.258, 8.466], [1.712, 4.614, 7.606], [3.032, 2.526, 6.873], [6.487, 8.022, 6.417], [5.645, 2.652, 6.355], [3.993, 6.574, 9.938], [9.346, 2.083, 6.329], [3.34, 6.514, 8.446], [2.411, 8.58, 6.42], [6.914, 4.845, 7.614], [4.197, 1.511, 13.098], [8.411, 7.38, 8.153], [0.828, 9.445, 10.071], [7.284, 0.149, 12.785], [1.346, 2.598, 10.606], [0.404, 7.352, 8.549], [8.251, 6.157, 5.83], [1.647, 2.975, 7.628], [6.047, 0.08, 6.264], [6.283, 9.67, 13.581], [5.942, 1.275, 8.6], [7.538, 3.061, 11.196], [10.173, 9.781, 6.005], [5.792, 10.439, 9.503], [8.738, 3.546, 5.846], [4.734, 0.451, 10.612], [0.667, 8.96, 8.57], [7.564, 7.763, 16.423], [4.471, 4.138, 12.982], [2.55, 10.224, 11.893], [4.882, 8.272, 16.319], [2.499, 5.082, 22.768], [9.496, 5.075, 22.774], [0.747, 0.94, 22.477], [0.752, 7.665, 23.87], [8.948, 1.008, 19.18], [5.687, 10.18, 20.482], [7.75, 6.191, 22.49], [7.613, 3.969, 19.995], [7.75, 0.942, 22.484], [6.001, 6.521, 24.301], [0.731, 3.662, 22.286], [4.248, 2.412, 23.87], [8.621, 5.416, 17.734], [2.497, 1.272, 24.287], [10.514, 7.357, 20.065], [5.996, 3.71, 24.254], [6.016, 10.351, 15.028], [2.507, 8.965, 24.233], [4.266, 8.914, 22.281], [0.743, 2.413, 23.869], [1.744, 7.108, 14.366], [4.257, 7.667, 23.869], [10.27, 8.844, 17.692], [9.502, 8.962, 24.247], [9.022, 5.367, 20.62], [2.503, 6.525, 24.293], [2.49, 3.712, 24.236], [6.002, 10.327, 22.765], [0.38, 8.722, 14.615], [9.498, 1.267, 24.294], [4.251, 0.942, 22.475], [6.007, 8.963, 24.244], [8.675, 7.348, 20.712], [5.901, 3.692, 16.488], [6.002, 5.076, 22.777], [5.019, 7.307, 19.456], [5.456, 1.272, 19.08], [2.678, 5.361, 20.596], [4.045, 8.965, 20.142], [5.993, 1.267, 24.292], [9.252, 3.023, 19.19], [7.543, 10.58, 18.04], [7.746, 2.413, 23.876], [5.556, 1.582, 17.095], [9.498, 10.326, 22.767], [2.31, 1.377, 17.007], [9.505, 6.52, 24.298], [4.256, 3.663, 22.288], [0.486, 6.292, 17.362], [4.254, 6.189, 22.485], [0.562, 10.646, 16.918], [8.046, 7.66, 18.965], [0.832, 8.982, 12.732], [10.219, 5.772, 12.71], [9.489, 3.71, 24.252], [7.744, 3.66, 22.291], [2.5, 10.331, 22.761], [9.375, 9.997, 20.593], [0.748, 6.188, 22.484], [4.527, 5.347, 19.695], [2.492, 10.132, 20.675], [0.789, 9.271, 20.004], [10.577, 4.224, 15.469], [9.679, 1.607, 17.104], [7.851, 3.143, 16.502], [9.684, 3.762, 17.255], [6.225, 5.224, 20.764], [0.746, 8.912, 22.284], [7.754, 7.667, 23.876], [1.59, 6.118, 18.998], [7.756, 8.911, 22.286], [0.741, 1.327, 11.372], [3.27, 5.313, 18.134], [2.331, 8.01, 19.229], [7.735, 1.02, 15.946], [9.823, 7.076, 15.227], [7.127, 1.968, 19.95], [6.024, 2.683, 14.666], [4.033, 10.426, 16.2], [3.814, 3.585, 16.301], [3.024, 7.961, 12.518], [10.994, 0.458, 18.933], [1.877, 9.642, 15.64], [3.872, 2.575, 19.198], [9.238, 7.169, 17.205], [5.766, 7.185, 15.056], [6.346, 8.611, 18.019], [6.006, 4.15, 18.543], [6.121, 5.48, 15.667], [4.459, 10.016, 18.344], [2.786, 3.103, 17.733], [6.858, 8.185, 13.776], [0.652, 5.574, 14.322], [1.113, 3.851, 18.176], [9.724, 10.213, 15.333]]}, "notes_on_the_results": {"known_limit": "Where our DFT code holds a lanthanide's 4f shell in the core, it uses pslibrary's PAW files with an added f projector. That projector was set by agreement with VASP, so a repeat in VASP isn't wholly independent. "}, "run_times": ["melt and quench of 2 cells with the learned potential PET-MAD, 64 runs (168 atoms): 1,987 to 5,715 s each on 4 vCPUs (AMD EPYC, Intel Xeon).", "r²SCAN relaxation in our DFT code, 127 runs (168 atoms): 121 to 622 s each on 16 vCPUs (AMD EPYC, Intel Xeon).", "HSE06 single point in our DFT code, 4 runs (168 atoms): 424 to 1,151 s each on 16 vCPUs (AMD EPYC, Intel Xeon)."]}